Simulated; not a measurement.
{"formula": "Ag2SnTe2Se", "space_group": "Cmc2_1", "property": "point defect", "of": {"defect": "Te vacancy"}, "method": {"name": "r²SCAN+rVV10 supercell at one k-point, searched from several starting structures in PBEsol, corrected for its size, and set against HSE06's band edges", "program": "VASP 6.6.1, with our DFT code for the band edges and the permittivity, and pydefect 0.10.1 for the correction", "known_error": "Seven anion vacancies' levels were 0.6 eV from measured ones on average; formation energies were 0.5 eV off for Schottky and Frenkel pairs, nearly all in halides, and a like calculation of neutral oxygen vacancies was 0.8 eV off."}, "notes": ["The remaining notes are on the crystal's structure and ground state.", "The ground state's two gaps alone don't show whether spin–orbit coupling has inverted the bands.", "r²SCAN+rVV10 puts Cu's and Ag's filled d levels too high, so such a compound's gap is typically 0.6 to 1.1 eV too narrow, and can close."], "caution": "Some of these results are doubtful; see the notes after them.", "structure": {"cell": {"a": 13.449, "b": 7.629, "c": 7.246}, "sites": [["Ag", "8b", 0.1559, 0.1683, 0], ["Sn", "4a", 0, 0.3402, 0.494], ["Te", "8b", 0.1681, 0.1746, 0.379], ["Se", "4a", 0, 0.3385, 0.8631]], "relaxed_in": "r²SCAN+rVV10", "starting_structure": "a calculated one from the Alexandria database"}, "values": {"host_band_gap_eV": 0.54, "stable_charges": [0], "further_charges_may_be_stable": true, "transition_levels": [], "formation_energy_with_fermi_level_at_valence_band_top_eV": {"0": 0.97}, "formation_energy_with_fermi_level_in_mid_gap_eV": 0.97, "growth_for_these_energies": {"favours_the_defect": "most", "chemical_potentials_from_elements_at_0_K_eV": {"Te": 0.0}, "in_equilibrium_with": ["the phases into which the crystal would decompose, in its place", "elemental Te"]}}, "ground_state": {"method": "r²SCAN+rVV10", "program": "our DFT code", "energy_above_hull_meV_per_atom": 58, "magnetic_order": "none"}, "notes_on_the_results": {"notes": ["Charges from +2 to 0 were calculated, in a supercell of 48 atoms whose images lie 10.5 Å apart. There, at one mean-value k-point, away from Γ, VASP relaxed six defect structures with PBEsol, and then, with r²SCAN+rVV10, the best at each charge that the defect held. A relaxation stops, often at its first step in the second functional, once it is predicted to gain under 4 meV more in the first or 8 meV in the second, and that gain is counted. One that runs out of steps may have up to 50 meV left. The size correction (after Kumagai and Oba) uses a static permittivity of 12.0 to 14.3 by axis, from our DFT code's perturbation theory with r²SCAN. That functional gives this crystal a direct gap of only 0.20 eV, so the permittivity is a rough one, from a coarse k-mesh that avoids the points of high symmetry.", "Aligned by the mean electrostatic potential, HSE06's valence-band top lies 0.27 eV below r²SCAN+rVV10's, and its conduction-band bottom 0.11 eV above r²SCAN+rVV10's, whose gap is 0.15 eV with the supercell's settings. These values leave out spin–orbit coupling, which narrows the ground state's gap by 0.09 eV. Unless it is said below, a deep level stays put while those edges move, so its depth changes by that edge's shift.", "The defect is neutral at every Fermi level, with no level in the gap.", "At a charge of 0, its nearest Sn (at first 2.72 Å away) moves about 0.65 Å inwards, and its 3 nearest Ag (at first 2.75 to 2.79 Å away) move about 0.7 Å outwards.", "These energies put the crystal 58 meV per atom above its competing phases of other formulas, so it is taken as level with them, which narrows the chemical potentials' range or fixes them.", "No run was made at a negative charge, since the search stops where PBEsol shows no level of the defect's own for more electrons, so such a state isn't ruled out.", "No growth is in equilibrium with so unstable a crystal. Its own atoms' chemical potentials are on average 0.06 eV higher than those that are used, and one element's may be many times that, which would shift the formation energies, but not the levels."]}, "run_times": {"this_property": ["Our DFT code, r²SCAN single point, 2 runs (12 atoms): 32 s (36 k-points) and 43 s (5×5×5 k-mesh) on 4 vCPUs (Intel Xeon).", "Our DFT code, r²SCAN single point with band energies, 2 runs (12 atoms, 72 k-points): 37 s (bands at 11 k-points) and 3.5 min (bands at 76 k-points) on 4 vCPUs.", "Our DFT code, HSE06 single point with band energies, 2 runs (12 atoms, 48 k-points): 4.6 min (bands at 2 k-points) and 5.1 min (bands at 4 k-points) on 16 vCPUs (AMD EPYC).", "Our DFT code, HSE06 single point (12 atoms, 48 k-points): 3.4 min on 16 vCPUs (AMD EPYC).", "Our DFT code, r²SCAN single point with band energies (12 atoms, 64 k-points, bands at 4 k-points): 21 s on 4 vCPUs (AMD EPYC).", "Our DFT code, r²SCAN DFPT permittivity and Born charges with their ground state (12 atoms, 3×3×3 k-mesh): 3.4 min on 16 vCPUs (AMD EPYC).", "Our DFT code, r²SCAN DFPT Γ-point phonons with their ground state (12 atoms, 3×3×3 k-mesh): 40 min on 16 vCPUs (AMD EPYC).", "pydefect, finite-size charge corrections, 3 runs: 2 to 3 s each on 4 vCPUs (AMD EPYC), summing to 7 s.", "Its runs, timed or not, include those on the perfect crystal, and any on an element, but not those behind its hull of competing phases."]}}